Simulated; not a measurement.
{"fragment": "Al(N(CH3)2)3", "formula": "AlC6H18N3", "face": "Al₃Sc(111)", "about": "Part of a network of reactions for the thermal atomic layer deposition of Al3Sc on itself. The slab was cut from the crystal at rev-vdW-DF2's lattice (a = 4.094 Å), and is 7.3 Å thick, with its lowest 50% of atoms held and Al and Sc outermost. In rev-vdW-DF2 it had the lowest surface energy of 9 endings of 5 low-index faces that aren't polar, each in its smallest cell, at chemical potentials midway between those of the film's equilibria with its two neighbouring solids. In rev-vdW-DF2's tests of this slab with Cl, CO and an adatom, a finer k-mesh than the energies' moved an energy of adsorption by up to 0.03 eV (2.3%), a wider cell (where the site was the same) by 0.04 eV (2.8%), and more held layers by 0.11 eV (7.6%), where the percentages are of those energies' mean size.", "method": "Plane-wave PAW DFT. rev-vdW-DF2 made the structures and vibrations, from starts that learned potentials proposed, and r²SCAN+rVV10, optB88-vdW and RPBE are single points on those structures. optB88-vdW is close kin to rev-vdW-DF2, so their agreement shows little, and RPBE has no dispersion, so it binds large fragments too weakly. A star marks what is adsorbed. Each fragment is alone in its cell on a clean face, where a film that grows is crowded and rough. Energies are electronic, with no zero-point energy unless they say so. The slab is Al84Sc28, with its lowest 56 atoms held, in a cell of 2.03 nm² by 27.5 Å, with a dipole correction. Its k-mesh is 2×2 shifted for structures and 2×2 shifted for energies, which are extrapolated from a Gaussian smearing of 0.2 eV. Each energy had a search for lower electronic states. rev-vdW-DF2's also tested for a magnet, and the other methods have spin only where it found one. Free molecules and solids were relaxed in rev-vdW-DF2 too, in cells and meshes of their own, and each method has one cutoff for them and the slab. Atoms count as bonded within 1.22 times the sum of their covalent radii plus 0.1 Å, and hollows of different stacking aren't told apart. Wavenumbers are with the slab held still, so by the reduced mass the stretch of a bond to one of its atoms is too low, by up to about half where that atom is much the lighter.", "search": "The learned potential PET-MAD relaxed 112 starts, which were made by bringing the free molecule down onto the face, and as that could put its centre on the slab, 72 more that were docked. It then tried 96 changes to the lowest. Another learned potential relaxed 144 more starts. DFT relaxed 4 of the proposed structures.", "known_errors": ["Against 9 binding energies of H, O and small molecules on Ru, Rh and Ir, derived from measurements, the mean absolute error was 0.33 eV (29% of the mean size) in rev-vdW-DF2, 0.49 (43%) in r²SCAN+rVV10, 0.33 (29%) in optB88-vdW and 0.29 (25%) in RPBE. In rev-vdW-DF2, all of them were too strong. RPBE's error is mostly that of NH₃ and two alkanes, which it binds too weakly or not at all. In rev-vdW-DF2, 7 differences between them of over 0.2 eV (0.61 on average) were 25% off, and 100% had the right sign. So rev-vdW-DF2 missed our pass mark (0.2 eV and 25%, with differences under 50% off and 85% right in sign). Trends between faces are barely tested. No measured case had a halogen, a precursor or a large ligand, or was on Mo or a compound.", "In all 26 whole reactions that were checked against tabulated enthalpies (of metal halides, carbonyls and RuO₄), all four methods put the way from the gaseous precursor to the film too far uphill, by a mean 1.6 to 1.9 eV a molecule (47% to 57% of the mean size). Their spread doesn't show this error, and how it's shared among the steps is unknown.", "A random 75 early fragments were searched again, about three times as hard and from another seed. In rev-vdW-DF2 that found a state over 0.1 eV lower (3% of a mean formation energy) in 6 of them, by at most 0.8 eV. The larger ones among them had had about 50 to 65 starts on PET-MAD, where later ones have 112."], "adsorption_energy_eV": {"reaction": "Al(N(CH3)2)3(g) → Al(N(CH3)2)3*", "rev-vdW-DF2": -2.03, "r²SCAN+rVV10": -2.13, "optB88-vdW": -2.14, "RPBE": -0.32, "range": "1.82 eV, 110% of their mean size (0.11 eV without RPBE)", "signs": "agree"}, "formation_energy_eV": {"reaction": "Al(solid) + 6 CH4(g) + 3 NH3(g) → Al(N(CH3)2)3* + 7.5 H2(g)", "rev-vdW-DF2": 2.94, "r²SCAN+rVV10": 3.59, "optB88-vdW": 2.49, "RPBE": 6.14, "range": "3.65 eV, 96% of their mean size (1.10 eV without RPBE)", "signs": "agree"}, "desorption": {"about": "Whole, by detailed balance with an ideal gas, assuming that every collision sticks with no barrier, on 15 sites a nm². It may react sooner. The adsorbate's atoms vibrate harmonically on a rigid slab, with imaginary modes and those under 50 cm⁻¹ raised to that, which understates the entropy of what is loosely bound.", "°C": [200, 300, 400], "rev-vdW-DF2_zero_point_change_on_adsorbing_eV": 0.01, "free_energy_of_adsorption_at_10_Pa_eV": {"rev-vdW-DF2": [-0.58, -0.29, 0.0], "r²SCAN+rVV10": [-0.68, -0.38, -0.09], "optB88-vdW": [-0.69, -0.39, -0.1]}, "log10_rate_constant_per_s": {"rev-vdW-DF2": [-2.4, 1.2, 3.8], "r²SCAN+rVV10": [-3.4, 0.4, 3.0], "optB88-vdW": [-3.5, 0.3, 3.0], "range": [1.1, 0.9, 0.8]}, "unbound_at_this_structure_or_too_weakly_bound_for_a_rate_in": ["RPBE"]}, "in_rev-vdW-DF2": {"bonded": "Al to 2 Al and 1 Sc; N to 1 Sc; N to 1 Al", "bonds_to_the_slab_Å": {"Al1–Al(s)": [2.73, 2.92], "Al1–Sc(s)": [2.98], "N6–Sc(s)": [2.36], "N24–Al(s)": [2.07]}, "own_bonds_Å": {"Al1–N6": 1.92, "C2–N6": 1.48, "N6–C7": 1.48, "Al1–N15": 1.81, "C11–N15": 1.45, "N15–C16": 1.45, "Al1–N24": 1.96, "C20–N24": 1.48, "N24–C25": 1.48}, "bader_charge_e": -0.54, "bader_charges_e": {"Al1": 2.04, "C2": 0.29, "N6": -1.39, "C7": 0.31, "C11": 0.35, "N15": -1.39, "C16": 0.36, "C20": 0.29, "N24": -1.49, "C25": 0.3}, "work_function_eV": {"clean": 4.43, "with_it": 4.0}, "d_band_centre_of_the_bonded_atoms_when_clean_eV": 1.96, "largest_move_of_a_slab_atom_Å": 0.36, "wavenumbers_cm-1": "47 49 62 69 83 91 139 149 155 175 179 186 188 214 219 233 235 252 276 288 297 324 343 363 386 411 445 501 541 622 881 892 969 1012 1018 1054 1067 1073 1076 1080 1088 1118 1121 1126 1160 1194 1199 1251 1378 1382 1387 1399 1403 1405 1407 1410 1414 1416 1419 1428 1433 1443 1447 1448 1454 1467 2820 2827 2849 2860 2860 2861 2864 2896 2912 2917 2925 2935 2944 2956 2976 2979 3009 3029", "poses_and_their_eV_above_it_on_the_structures_mesh": [["Al to 2 Al and 1 Sc; N to 1 Sc; N to 1 Al", 0.0], ["Al to 2 Al and 1 Sc; N to 1 Al; N to 1 Sc", 0.01], ["Al to 2 Al and 1 Sc; N to 1 Al; N to 1 Sc", 0.04]], "structure_Å": "Al1 0.00 0.00 2.40; C2 -1.84 1.99 2.95; H3 -2.50 1.18 2.59; H4 -1.83 1.95 4.06; H5 -2.29 2.96 2.65; N6 -0.47 1.86 2.40; C7 0.34 2.91 3.04; H8 -0.14 3.90 2.89; H9 1.34 2.97 2.61; H10 0.43 2.75 4.14; C11 -0.65 -0.48 5.10; H12 -0.04 -1.16 5.72; H13 -1.64 -0.38 5.60; H14 -0.17 0.52 5.13; N15 -0.78 -0.95 3.73; C16 -1.38 -2.26 3.67; H17 -2.39 -2.27 4.14; H18 -0.77 -3.03 4.19; H19 -1.51 -2.58 2.62; C20 2.22 -1.62 2.94; H21 1.53 -2.37 2.52; H22 3.25 -1.93 2.70; H23 2.10 -1.64 4.04; N24 1.94 -0.27 2.41; C25 2.84 0.67 3.13; H26 3.88 0.31 3.07; H27 2.80 1.67 2.68; H28 2.56 0.74 4.20; Sc(s) -0.26 1.82 0.05; Al(s) -0.78 -1.04 0.00; Al(s) 2.08 -0.08 0.35"}, "run_times": ["a search for a fragment's poses with the learned potential PET-MAD (140 atoms): 1,860 s on 16 vCPUs (Intel Xeon).", "relaxations with a learned potential, and not DFT (140 atoms): 32 s on one shared H100.", "rev-vdW-DF2 relaxation of a slab, 5 runs (112 to 140 atoms): 53 to 479 s each on 16 vCPUs (AMD EPYC).", "rev-vdW-DF2 single point on a slab, with a search for lower electronic states, 3 runs (112 to 140 atoms): 47 to 405 s each on 16 vCPUs (AMD EPYC).", "r²SCAN+rVV10 single point on a slab, with a search for lower electronic states, 2 runs (112 to 140 atoms): 153 to 220 s each on 16 vCPUs (AMD EPYC, Intel Xeon).", "optB88-vdW single point on a slab, with a search for lower electronic states, 2 runs (112 to 140 atoms): 37 to 104 s each on 16 vCPUs (AMD EPYC).", "RPBE single point on a slab, with a search for lower electronic states, 2 runs (112 to 140 atoms): 37 to 148 s each on 16 vCPUs (AMD EPYC, Intel Xeon).", "rev-vdW-DF2 force constants of an adsorbate by finite differences in the DFT code, 5 runs (140 atoms): 628 to 4,243 s each on 16 vCPUs (AMD EPYC, Intel Xeon)."]}